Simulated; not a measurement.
{"formula": "Rb3BaMn2F9", "space_group": "P-3m1", "property": "relaxed structure and formation energy", "method": {"name": "r²SCAN+U (U = 1.7 eV on Mn)", "program": "dft", "known_error": "On oxides and halides with a U in our tests, it missed measured formation enthalpies by 0.03 eV per atom and volumes by 1% on average. Its competing phases and elements may have used any of our builds. Put on one zero, their energies agreed within 0.13 meV per atom in nine of ten, but about one magnetic run in fifty ended in another state."}, "notes": ["A learned potential took the relaxation's first steps, and DFT finished it. No distortion of lower symmetry was looked for, except any that an order of spins or orbitals brings, so the crystal may be unstable against one.", "The hull is built from a list of measured and predicted phases of these elements, in the same method. Most of those were relaxed by a learned potential and then loosely by DFT, which in a few left the potential's cell as it was.", "The energies of the metals with a U, and of O₂, F₂ and Cl₂, each have a shift that is fitted to measured formation enthalpies.", "In our tests on fluorides of Cr and Co, the method favoured the metal's higher valence by about 0.2 eV per metal atom, which bears on the energy above the hull.", "A label such as Rb1 counts that element's sites, in the structure's order.", "The formation energy is relative to bcc Rb, bcc Ba, Mn's fitted energy and F₂'s fitted energy.", "Our list of phases has no other structure of this formula, so none was compared.", "In our tests on five chlorides and bromides, the gap in r²SCAN with a U was up to 1.5 eV too narrow. We have tested no fluoride, whose gap may be several eV too narrow.", "r²SCAN+U can choose the wrong magnetic order, or give one to a crystal that really has none."], "structure": {"cell": {"a": 6.164, "c": 8.326}, "sites": [["Rb", "1a", 0, 0, 0], ["Rb", "2d", "1/3", "2/3", 0.2704], ["Ba", "1b", 0, 0, 0.5], ["Mn", "2d", "1/3", "2/3", 0.85], ["F", "3e", 0.5, 0, 0], ["F", "6i", 0.1734, 0.8266, 0.7076]], "relaxed_in": "r²SCAN+U (U = 1.7 eV on Mn)", "before_relaxation": {"source": "a calculated one from the Alexandria database", "space_group": "P-3m1", "cell": {"a": 6.29, "c": 8.379}, "sites": [["Rb", "1a", 0, 0, 0], ["Rb", "2d", "1/3", "2/3", 0.2725], ["Ba", "1b", 0, 0, 0.5], ["Mn", "2d", "1/3", "2/3", 0.8486], ["F", "3e", 0.5, 0, 0], ["F", "6i", 0.1744, 0.8256, 0.7051]]}}, "values": {"formation_energy_eV_per_atom": -3.196, "energy_above_hull_meV_per_atom": 61, "band_gap_eV": 3.74, "gap_is_direct": false, "least_direct_gap_eV": 3.77, "density_g_per_cm3": 4.09, "volume_Å3_per_atom": 18.26, "magnetic_order": "antiferromagnetic", "kind_of_order_is_decided_in_this_method": true, "net_moment_μB_per_formula_unit": 0.0, "dimensions_of_bonding": 3, "is_polar": false, "nearest_neighbours_Å": {"Mn–F": 2.08, "Ba–F": 2.53, "Rb–F": 2.87}, "neighbours": {"Rb1": "12 F (6 at 3.06 and 6 at 3.08 Å) [RbF₁₂ cuboctahedron]", "Rb2": "9 F (3 at 2.87 and 6 at 3.09 Å)", "Ba": "6 F at 2.53 Å [BaF₆ octahedron, angles 79 to 101°]", "Mn": "6 F (3 at 2.08 and 3 at 2.17 Å) [MnF₆ octahedron]", "F1": "2 Mn at 2.17 Å (180° apart) and 4 Rb (2 at 2.87 and 2 at 3.08 Å)", "F2": "1 Mn at 2.08 Å, 1 Ba at 2.53 Å and 3 Rb (1 at 3.06 and 2 at 3.09 Å)"}, "shortest_distances_of_other_pairs_Å": {"Rb–Mn": 3.5}, "lowest_mixture_of_other_formulas": [{"formula": "Rb3Mn2F7", "space_group": "I4/mmm", "share_of_atoms": 0.8, "formation_energy_eV_per_atom": -3.022, "structure_is_by_analogy": true}, {"formula": "BaF2", "space_group": "Fm-3m", "share_of_atoms": 0.2, "formation_energy_eV_per_atom": -4.197, "structure_is_from": "the Materials Project"}], "energy_above_that_mixture_meV_per_atom": 61}, "notes_on_the_results": {"notes": ["Through its 6 F, Ba shares corners with 6 Mn. Through its 6 F, Mn shares corners with 3 Ba and 3 Mn (Mn–F–Mn 180°). That count leaves out Rb.", "Occupations of the d shells' natural orbitals, out of 1 for each spin, with U = 1.7 eV on Mn: Mn, majority 1.00 × 3, 0.99 × 2 and minority 0.07 × 2, 0.03 × 3.", "The band gap is indirect, from H to Γ. The least direct gap lies at Γ."]}, "run_times": {"relaxation_and_ground_state": ["The learned potential PET-OMat, first guess at the structure, which DFT may not use (15 atoms): 8 s on 4 vCPUs (Intel Xeon).", "r²SCAN+U single point, 6 runs (15 atoms, spin-polarised): from 20 s (36 k-points) to 69 s (144 k-points) on 4 vCPUs (Intel Xeon), summing to 3.2 min.", "r²SCAN+U single point, 6 runs (30 atoms, spin-polarised, light settings): from 6 s (18 k-points) to 20 s (32 k-points) on 16 vCPUs, summing to 79 s.", "r²SCAN+U relaxation (15 atoms, 36 k-points, spin-polarised, 6 steps): 19 s on 16 vCPUs (Intel Xeon).", "r²SCAN+U single point with band energies, 2 runs (15 atoms, 144 k-points, spin-polarised): 13 s (bands at 17 k-points) and 33 s (bands at 47 k-points) on 16 vCPUs.", "Together these used 52 vCPU-minutes."]}}